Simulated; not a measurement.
{"formula": "NbP2NCl12", "space_group": "C2/c", "property": "relaxed structure and formation energy", "method": {"name": "r²SCAN+rVV10", "program": "dft", "known_error": "On crystals of molecules or chains in our tests, it missed measured formation enthalpies by 0.07 eV per atom and volumes by 3% on average. Its competing phases and elements may have used any of our builds. Put on one zero, their energies agreed within 0.13 meV per atom in nine of ten, but about one magnetic run in fifty ended in another state."}, "notes": ["The hull is built from a list of measured and predicted phases of these elements, in the same method. Most of those were relaxed by a learned potential and then loosely by DFT, which in a few left the potential's cell as it was.", "In our tests the cohesive energies of 22 transition metals missed by 0.4 eV per atom on average, and a compound carries its elements' errors in proportion.", "The cohesive energy is relative to free atoms, and not to free molecules.", "A label such as Cl1 counts that element's sites, in the structure's order.", "The formation energy is relative to bcc Nb, black P (measured enthalpies usually start from red P or else from white P, which lies higher), N₂ molecules and Cl₂ molecules.", "Our list of phases has no other structure of this formula, so none was compared.", "In a crystal of molecules, the gap in r²SCAN+rVV10 was typically 35 to 45% narrower than by G₀W₀ in our tests."], "values": {"formation_energy_eV_per_atom": -1.143, "energy_above_hull_meV_per_atom": 0, "cohesive_energy_eV_per_atom": 3.29, "band_gap_eV": 2.73, "gap_is_direct": false, "least_direct_gap_eV": 2.77, "density_g_per_cm3": 2.42, "volume_Å3_per_atom": 25.53, "magnetic_order": "none", "dimensions_of_bonding": 0, "is_polar": false, "nearest_neighbours_Å": {"P–N": 1.55, "P–Cl": 1.96, "Nb–Cl": 2.36}, "neighbours": {"Nb": "6 Cl (2 at 2.36 and 4 at 2.37 Å) [NbCl₆ octahedron]", "P": "1 N at 1.55 Å and 3 Cl (1 at 1.96, 1 at 1.97 and 1 at 1.98 Å)", "N": "2 P at 1.55 Å (142° apart)", "Cl1, Cl2 and Cl4": "1 Nb at 2.36 to 2.37 Å", "Cl3, Cl5 and Cl6": "1 P at 1.96 to 1.98 Å"}, "lowest_mixture_of_other_formulas": [{"formula": "NbPCl10", "space_group": "P-1", "share_of_atoms": 0.75, "formation_energy_eV_per_atom": -1.249, "structure_is_from": "the Materials Project"}, {"formula": "PNCl2", "space_group": "P4_1", "share_of_atoms": 0.25, "formation_energy_eV_per_atom": -0.78, "structure_is_from": "our own calculations"}], "energy_above_that_mixture_meV_per_atom": -12}, "structure": {"cell": {"a": 13.358, "b": 8.495, "c": 14.874, "beta": 104.5}, "sites": [["Nb", "4a", 0, 0, 0], ["P", "8f", 0.1135, 0.4219, 0.2712], ["N", "4e", 0, 0.363, 0.25], ["Cl", "8f", 0.0408, 0.2715, 0.5067], ["Cl", "8f", 0.0734, 0.0184, 0.1615], ["Cl", "8f", 0.1322, 0.3647, 0.826], ["Cl", "8f", 0.1631, 0.0612, 0.9723], ["Cl", "8f", 0.1679, 0.428, 0.1598], ["Cl", "8f", 0.2047, 0.2791, 0.358]], "relaxed_in": "r²SCAN+rVV10", "before_relaxation": {"source": "a measured one from the Crystallography Open Database", "space_group": "C2/c", "cell": {"a": 13.409, "b": 8.527, "c": 15.043, "beta": 103.93}, "sites": [["Nb", "4a", 0, 0, 0], ["P", "8f", 0.1126, 0.4276, 0.271], ["N", "4e", 0, 0.3703, 0.25], ["Cl", "8f", 0.0398, 0.269, 0.5086], ["Cl", "8f", 0.0697, 0.021, 0.1583], ["Cl", "8f", 0.1325, 0.3619, 0.8251], ["Cl", "8f", 0.1625, 0.0581, 0.9732], ["Cl", "8f", 0.1672, 0.4334, 0.1617], ["Cl", "8f", 0.2012, 0.2845, 0.3555]]}}, "measured": ["Measured at 150 K: a = 13.409 Å, b = 8.527 Å, c = 15.043 Å and β = 103.93° (Rivard et al., Acta Crystallographica C, 2002; COD 2012953). The relaxed volume is 2.1% smaller. In the measured cell, the relaxed fractional coordinates put every atom within 0.07 Å of its measured place."], "notes_on_the_results": {"notes": ["DFT reaches this structure both by itself and after a learned potential has taken the relaxation's first steps. No distortion of lower symmetry was looked for, except any that an order of spins or orbitals brings, so the crystal may be unstable against one.", "Through its 6 Cl, Nb shares no corner. Through its 1 N and 3 Cl, P shares a corner with 1 P (P–N–P 142°).", "The strongest bonds, judged by their lengths, form separate P₂NCl₆ and NbCl₆ groups, and the shortest contact between those is Cl–Cl at 3.33 Å.", "The PNCl₂ in the mixture lies 26 meV per atom below a measured form, which is in space group Pnma (COD 1527202).", "The relaxed crystal is itself among the listed phases, one from the Materials Project, and the Materials Project or the COD lists a sample in its space group.", "No moments survive from a start with parallel spins.", "The band gap is indirect, from the zone-boundary point k = (1, 0, 0) to Γ. The least direct gap lies at Γ. Here k is in the reciprocal axes of the conventional cell."]}, "run_times": {"relaxation_and_ground_state": ["The learned potential PET-MAD, first guess at the structure, which DFT may not use (32 atoms): 15 s on 4 vCPUs (AMD EPYC).", "r²SCAN+rVV10 single point, 2 runs (32 atoms, 15 k-points, spin-polarised): 19 to 30 s each on 16 vCPUs (Intel Xeon).", "r²SCAN+rVV10 relaxation, 4 runs (32 atoms): from 10 s (9 k-points, 6 steps) to 37 s (15 k-points, 8 steps) on 16 vCPUs, summing to 81 s.", "r²SCAN+rVV10 single point with band energies, 2 runs (32 atoms, 15 k-points): 27 s (bands at 50 k-points) and 38 s (bands at 40 k-points) on 16 vCPUs (Intel Xeon).", "Together these used 53 vCPU-minutes."]}}